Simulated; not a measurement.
{"formula": "Mo2P4O15", "space_group": "P2_1", "property": "relaxed structure and formation energy", "method": {"name": "r²SCAN+U (U = 2.7 eV on Mo)", "program": "dft", "known_error": "On oxides and halides with a U in our tests, it missed measured formation enthalpies by 0.03 eV per atom and volumes by 1% on average. Its competing phases and elements may have used one too. Put on one zero, their energies agreed within 0.13 meV per atom in nine of ten, but about one magnetic run in fifty ended in another state."}, "notes": ["The hull is built from a list of measured and predicted phases of these elements, in the same method. Most of those were relaxed by a learned potential and then loosely by DFT, which in a few left the potential's cell as it was.", "The energies of the metals with a U, and of O₂, F₂ and Cl₂, each have a shift that is fitted to measured formation enthalpies.", "A label such as Mo1 counts that element's sites, in the structure's order.", "The formation energy is relative to Mo's fitted energy, black P (measured enthalpies usually start from red P or else from white P, which lies higher) and O₂'s fitted energy.", "The gap in r²SCAN+U may be too narrow, but a U on Mo or W can also open a gap in a crystal that is really a metal.", "r²SCAN+U can choose the wrong magnetic order, or give one to a crystal that really has none.", "A U can give moments to a compound with one d electron that really has none, as it does the metal SrVO₃, and VO₂, whose ions really pair."], "caution": "Some of these results are doubtful; see the notes after them.", "structure": {"cell": {"a": 8.351, "b": 6.64, "c": 10.843, "beta": 105.84}, "sites": [["Mo", "2a", 0.1912, 0, 0.4075], ["Mo", "2a", 0.2109, 0.9945, 0.9042], ["P", "2a", 0.1742, 0.3087, 0.142], ["P", "2a", 0.1898, 0.6976, 0.6574], ["P", "2a", 0.4152, 0.3752, 0.6109], ["P", "2a", 0.4178, 0.6298, 0.1442], ["O", "2a", 0.016, 0.4222, 0.0753], ["O", "2a", 0.0371, 0.5816, 0.5834], ["O", "2a", 0.1541, 0.7851, 0.3274], ["O", "2a", 0.1608, 0.1625, 0.7872], ["O", "2a", 0.1612, 0.1867, 0.2555], ["O", "2a", 0.1897, 0.748, 0.793], ["O", "2a", 0.2272, 0.8785, 0.5854], ["O", "2a", 0.2445, 0.1915, 0.0496], ["O", "2a", 0.2801, 0.2749, 0.5118], ["O", "2a", 0.3085, 0.7811, 0.0612], ["O", "2a", 0.3125, 0.4746, 0.2003], ["O", "2a", 0.3446, 0.5486, 0.6797], ["O", "2a", 0.4454, 0.9632, 0.4337], ["O", "2a", 0.4632, 0.0181, 0.9126], ["O", "2a", 0.4805, 0.2234, 0.7242]], "relaxed_in": "r²SCAN+U (U = 2.7 eV on Mo)", "before_relaxation": {"source": "a calculated one from the Materials Project", "space_group": "Pc", "cell": {"a": 8.496, "b": 6.833, "c": 11.108, "beta": 106.06}, "sites": [["Mo", "2a", 0, 0.0008, 0], ["Mo", "2a", 0.4054, 0.4982, 0.3044], ["P", "2a", 0.0175, 0.31, 0.2527], ["P", "2a", 0.3859, 0.1923, 0.0509], ["P", "2a", 0.6219, 0.1335, 0.5292], ["P", "2a", 0.789, 0.3628, 0.7787], ["O", "2a", 0.008, 0.2222, 0.1257], ["O", "2a", 0.0475, 0.1829, 0.6066], ["O", "2a", 0.1758, 0.4211, 0.3117], ["O", "2a", 0.2295, 0.0782, 0.9922], ["O", "2a", 0.3584, 0.3167, 0.699], ["O", "2a", 0.3965, 0.2758, 0.1797], ["O", "2a", 0.4258, 0.3411, 0.9628], ["O", "2a", 0.5018, 0.2688, 0.4457], ["O", "2a", 0.5333, 0.037, 0.0816], ["O", "2a", 0.6571, 0.4536, 0.8275], ["O", "2a", 0.7115, 0.2329, 0.6589], ["O", "2a", 0.7481, 0.0436, 0.4736], ["O", "2a", 0.8721, 0.4698, 0.2182], ["O", "2a", 0.9146, 0.2433, 0.8701], ["O", "2a", 0.9746, 0.165, 0.3422]]}}, "values": {"formation_energy_eV_per_atom": -2.277, "energy_above_hull_meV_per_atom": 0, "band_gap_eV": 2.88, "gap_is_direct": false, "least_direct_gap_eV": 2.9, "density_g_per_cm3": 3.19, "volume_Å3_per_atom": 13.77, "magnetic_order": "antiferromagnetic", "kind_of_order_is_decided_in_this_method": true, "net_moment_μB_per_formula_unit": 0.0, "dimensions_of_bonding": 3, "is_polar": true, "nearest_neighbours_Å": {"P–O": 1.48, "Mo–O": 1.65}, "neighbours": {"Mo1 and Mo2": "6 O (1 at 1.65 to 1.66 and 5 at 2.01 to 2.19 Å) [MoO₆ octahedron, uneven bonds, angles 81 to 102°]", "P1, P2, P3 and P4": "4 O at 1.48 to 1.60 Å", "O1, O2, O5, O6, O7, O8, O9, O10, O13 and O14": "1 P at 1.48 to 1.52 Å and 1 Mo at 2.01 to 2.19 Å (P–O–Mo 138 to 168°)", "O3 and O4": "1 Mo at 1.65 to 1.66 Å", "O11 and O12": "2 P at 1.57 to 1.60 Å (136 to 141° apart)", "O15": "2 P at 1.57 Å (162° apart)"}, "lowest_mixture_of_other_formulas": [{"formula": "Mo2O2(PO4)(P2O7)", "space_group": "P2_1/c", "share_of_atoms": 0.571, "formation_energy_eV_per_atom": -2.225, "structure_is_from": "the Materials Project"}, {"formula": "MoP2O7", "space_group": "P2_1", "share_of_atoms": 0.318, "formation_energy_eV_per_atom": -2.345, "structure_is_from": "the Materials Project"}, {"formula": "P2O5", "space_group": "Pnma", "share_of_atoms": 0.111, "formation_energy_eV_per_atom": -2.224, "structure_is_from": "the Materials Project"}], "energy_above_that_mixture_meV_per_atom": -14}, "notes_on_the_results": {"notes": ["DFT reaches this structure both by itself and after a learned potential has taken the relaxation's first steps. No distortion of lower symmetry was looked for, except any that an order of spins or orbitals brings, so the crystal may be unstable against one.", "The crystal's relaxation began in space group Pc with 42 atoms in the primitive cell, and didn't keep that symmetry.", "Through its 6 O, each Mo shares corners with 5 P. Through their 4 O, P1 and P2 each share corners with 3 Mo and 1 P (P–O–P 136 to 141°). Through their 4 O, P3 and P4 each share corners with 2 Mo and 2 P (P–O–P 136 to 162°).", "Another structure of this formula, one from the Materials Project in space group P2_1/c, lies 1 meV per atom above the crystal, which counts as a tie, and its volume is about 2% larger.", "The pattern of the opposed spins is in doubt, since the order that was lowest in rougher runs seems to lack a change of structure by which the ground state gained.", "Occupations of the d shells' natural orbitals, out of 1 for each spin, with U = 2.7 eV on Mo: Mo1, majority 0.97, 0.42, 0.38, 0.37, 0.30 and minority 0.39, 0.32, 0.31, 0.29, 0.15; Mo2, majority 0.97, 0.42, 0.37 × 2, 0.31 and minority 0.39, 0.31 × 2, 0.30, 0.15.", "The electrons with a U may settle in several states, and this is the lowest that a search found in this cell.", "The band gap is indirect, from the zone-boundary point k = (0.5, 0.5, 0) to Γ. The least direct gap lies at the zone-boundary point k = (0.5, 0, 0). Here k is in the reciprocal axes of the conventional cell."]}, "run_times": {"relaxation_and_ground_state": ["The learned potential PET-MAD, first guess at the structure, which DFT may not use (42 atoms): 24 s on 4 vCPUs (AMD EPYC).", "r²SCAN+U single point, 28 runs (spin-polarised): from 18 s (42 atoms, 18 k-points, light settings) to 2.0 min (42 atoms, 72 k-points) on 16 vCPUs (AMD EPYC), summing to 16 min.", "r²SCAN+U single point (42 atoms, 18 k-points, light settings): 31 s on 4 vCPUs (AMD EPYC).", "r²SCAN+U search for the lowest filling of the orbitals (42 atoms, 9 k-points, spin-polarised, light settings): 2.4 min on 4 vCPUs (AMD EPYC).", "r²SCAN+U search for the lowest filling of the orbitals, 3 runs (42 atoms, spin-polarised, light settings): from 28 s (8 k-points) to 57 s (9 k-points) on 16 vCPUs (AMD EPYC), summing to 2.3 min.", "r²SCAN+U relaxation, 13 runs (spin-polarised): from 54 s (42 atoms, 18 k-points, 3 steps) to 2.7 min (42 atoms, 18 k-points, 14 steps) on 16 vCPUs (AMD EPYC), summing to 20 min.", "r²SCAN+U single point with band energies, 2 runs (42 atoms, 72 k-points, spin-polarised): 3.3 min (bands at 61 k-points) and 3.3 min (bands at 100 k-points) on 16 vCPUs (AMD EPYC).", "Together these used 12 vCPU-hours."]}}